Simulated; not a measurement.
{"formula": "C14H16Ag2F6N6O8S2", "space_group": "C2/m", "property": "Bader charges", "method": {"name": "r²SCAN+rVV10, with Bader's analysis of the density", "program": "our DFT code", "known_error": "In our tests on over 100 crystals, our DFT code's and VASP's mean charges of an element differed by 0.01 e in the median, and by about 0.3 e at most, in perchlorates, where our DFT code's match a calculation with all the electrons."}, "notes": ["Sites are numbered by element in the order of the structure's list, and are given only where an element's atoms differ by 0.05 e or more.", "A Bader charge is not an oxidation state: in a salt it's usually smaller, and in an alloy it also counts how the atoms share the space.", "Our own script averages the atoms' charges, and gives any maximum of the density on a bond between two like atoms of a non-metal or metalloid to those atoms.", "The remaining notes are on the crystal's structure and ground state.", "r²SCAN+rVV10 puts Cu's and Ag's filled d levels too high, so such a compound's gap is typically 0.6 to 1.1 eV too narrow, and can close."], "structure": {"cell": {"a": 18.407, "b": 7.132, "c": 8.982, "beta": 99.8}, "sites": [["Ag", "4i", 0.173, 0, 0.3019], ["C", "4i", -0.0031, 0, 0.8507], ["C", "4i", 0.0639, 0, 0.9485], ["C", "4i", 0.3668, 0, 0.0829], ["C", "8j", 0.1167, 0.403, 0.3247], ["C", "8j", 0.242, 0.4028, 0.3416], ["O", "4i", 0.0853, 0, 0.5062], ["O", "4i", 0.3207, 0, 0.3401], ["O", "8j", 0.0657, 0.3283, 0.6777], ["N", "4i", 0.067, 0, 0.0978], ["N", "8j", 0.1793, 0.3057, 0.3314], ["H", "4i", -0.0063, 0, 0.729], ["H", "4i", 0.1156, 0, 0.906], ["H", "8j", 0.0655, 0.326, 0.3191], ["H", "8j", 0.0744, 0.1092, 0.5633], ["H", "8j", 0.2073, 0.1764, 0.6505], ["S", "4i", 0.3918, 0, 0.2907], ["F", "4i", 0.4273, 0, 0.019], ["F", "8j", 0.1734, 0.3482, 0.965]], "relaxed_in": "r²SCAN+rVV10", "starting_structure": "a measured one from the Crystallography Open Database"}, "values": {"mean_charges_e": {"Ag": 0.68, "C": 0.74, "O": -1.36, "N": -1.28, "H": 0.25, "S": 3.5, "F": -0.67}, "charges_of_unlike_sites_e": {"C1": 0.55, "C2": 0.58, "C3": 1.8, "C4": 0.56, "C5": 0.55, "O1": -1.24, "O2": -1.4, "O3": -1.4, "H1": 0.12, "H2": 0.09, "H3": 0.13, "H4": 0.62, "H5": 0.13}, "mean_basin_volumes_Å3": {"Ag": 21.2, "C": 8.6, "O": 17.6, "N": 13.6, "H": 4.8, "S": 4.8, "F": 15.9}}, "ground_state": {"method": "r²SCAN+rVV10", "program": "our DFT code", "energy_above_hull_meV_per_atom": 299, "magnetic_order": "none"}, "notes_on_the_results": {"notes": ["The basins leave out 2% of the cell, where the density is under 0.001 electrons per bohr³.", "The remaining notes are on the crystal's structure and ground state.", "Its volume ends 8% smaller than in the measured structure from which it began. The calculation leaves out thermal and zero-point expansion."]}, "run_times": {"this_property": ["Our DFT code, r²SCAN+rVV10 single point with Bader charges (54 atoms, 72 k-points): 34 s on 16 vCPUs (AMD EPYC)."]}}